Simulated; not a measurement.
{"formula": "P", "space_group": "Cmce", "property": "shifts of the vibrations at Γ with pressure", "method": {"name": "harmonic modes at Γ, from force constants by displacements in r²SCAN+rVV10, in cells with 2% less and more volume, with the shape and atoms relaxed", "program": "The DFT code, with our own scripts for the modes and their slopes", "known_error": "In our only test on a metal, Sb, the slope was nearly twice the measured one, while in 14 insulators without moments, half of 62 measured slopes, all under 10 cm⁻¹ per GPa, were met within 0.4."}, "notes": ["A Grüneisen parameter is −d ln ν/d ln V, and a slope is that times the frequency over the bulk modulus, both at zero pressure and 0 K.", "In our tests, two codes' Grüneisen parameters differed by up to 0.15 for lines above 170 cm⁻¹, and mostly by up to 0.4 for those from 90 to 150, and none under 90 was compared. For a line near 90 cm⁻¹ that pressure softens fast, they were −5.9 and −4.4.", "The k-points can move a metal's low modes far: in our tests a denser mesh raised one by half in one metal, and made a large imaginary one real in another."], "caution": "Some of these results are doubtful; see the notes after them.", "values": {"highest_mode_slope_cm-1_per_GPa": 3.2, "highest_mode_gruneisen_parameter": 0.16, "least_gruneisen_parameter_of_modes_from_50_cm-1": -1.7, "modes": [{"frequency_cm-1": 136, "symmetry": "B1u", "allowed_in": "infrared", "gruneisen_parameter": -1.7, "slope_cm-1_per_GPa": -9.3}, {"frequency_cm-1": 197, "symmetry": "B1g", "allowed_in": "Raman", "gruneisen_parameter": -0.02, "slope_cm-1_per_GPa": -0.2}, {"frequency_cm-1": 234, "symmetry": "B3g", "allowed_in": "Raman", "gruneisen_parameter": 0.02, "slope_cm-1_per_GPa": 0.2}, {"frequency_cm-1": 353, "symmetry": "Ag", "allowed_in": "Raman", "gruneisen_parameter": 0.37, "slope_cm-1_per_GPa": 5.3}, {"frequency_cm-1": 431, "symmetry": "B3g", "allowed_in": "Raman", "gruneisen_parameter": -0.05, "slope_cm-1_per_GPa": -0.8, "kinetic_energy_and_motion": "stretches P–P"}, {"frequency_cm-1": 433, "symmetry": "Au", "allowed_in": "neither Raman nor infrared", "gruneisen_parameter": 0.18, "slope_cm-1_per_GPa": 3.2, "kinetic_energy_and_motion": "stretches P–P"}, {"frequency_cm-1": 443, "symmetry": "B2g", "allowed_in": "Raman", "gruneisen_parameter": 0.16, "slope_cm-1_per_GPa": 2.9, "kinetic_energy_and_motion": "stretches P–P"}, {"frequency_cm-1": 469, "symmetry": "Ag", "allowed_in": "Raman", "gruneisen_parameter": 0.07, "slope_cm-1_per_GPa": 1.3, "kinetic_energy_and_motion": "stretches P–P"}, {"frequency_cm-1": 477, "symmetry": "B2u", "allowed_in": "infrared", "gruneisen_parameter": 0.16, "slope_cm-1_per_GPa": 3.2, "kinetic_energy_and_motion": "stretches P–P"}], "bulk_modulus_GPa": 25, "percent_change_of_axes_for_1_percent_of_volume": {"a": 0.02, "b": 0.55, "c": 0.43}}, "measured": ["The measured highest Raman-active phonon that isn't an LO mode is 467 cm⁻¹, by Raman scattering, on exfoliated flakes (Liu et al., arXiv:1505.07061, 2015).", "A measured frequency includes anharmonicity, which a harmonic one leaves out, and a mode that the measurement doesn't see can lie higher.", "Measured: bulk modulus 30.4 GPa (black, 298 K, isothermal).", "Measured: bulk modulus 29.8 GPa (A17 orthorhombic, 300 K, high-pressure powder XRD in diamond anvil cell)."], "structure": {"cell": {"a": 3.302, "b": 10.695, "c": 4.467}, "sites": [["P", "8f", 0, 0.0991, 0.0851]], "relaxed_in": "r²SCAN+rVV10", "starting_structure": "a measured one from the Crystallography Open Database"}, "ground_state": {"method": "r²SCAN+rVV10", "program": "dft", "energy_above_hull_meV_per_atom": 0, "magnetic_order": "none"}, "notes_on_the_results": {"notes": ["If it's really a metal, free electrons largely hide the infrared lines.", "In its harmonic spectrum, by frozen waves, a mode at Γ or on the zone's boundary is too soft, beside the calculation's noise, to be sure of its frequency or that it's real.", "The remaining notes are on the crystal's structure and ground state.", "The ground state's bands, in r²SCAN+rVV10, touch or overlap only slightly, and that functional can close a real gap."]}, "run_times": {"this_property": ["r²SCAN+rVV10 relaxation in a fixed cell, 6 runs (4 atoms, 2,646 k-points): from 7 s (1 step) to 26 s (3 steps) on 16 vCPUs, summing to 92 s.", "r²SCAN+rVV10 finite-difference Γ-point phonons with their ground state, 3 runs (4 atoms, 2,560 k-points): 62 to 84 s each on 16 vCPUs, summing to 3.6 min.", "Together these used 83 vCPU-minutes."]}}